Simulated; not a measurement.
{"formula": "Sc2FeCuC", "space_group": "P4/mmm", "property": "plasma frequency and Fermi velocity", "method": {"name": "r²SCAN", "program": "The DFT code and BoltzTraP2 26.3.1", "known_error": "In our tests on 28 metals, its plasma frequencies missed the measured ones by 13% in the median and were mostly too high, most of all in the magnets Fe and FeSn, at 1.7 and 2.6 times the measured."}, "notes": ["BoltzTraP2 interpolated the bands from 847 irreducible k-points. The sums over the Fermi surface are at 300 K, without spin–orbit coupling. The plasma frequency is Drude's, unscreened. All electrons are taken to have one mean free path λ, which isn't calculated. Correlations that make electrons heavier are left out.", "These are the figures of the magnetic order that is given, and can change much with that order.", "The remaining notes are on the crystal's structure and ground state.", "r²SCAN puts the magnetic metals Cr, Fe and Co too low in energy beside many of their compounds, so one that has been made can seem unstable, most of all where that element is among its competing phases.", "r²SCAN can give a metal moments that are too large, or that the real one lacks, and can choose the wrong order."], "values": {"plasma_frequency_eV": 2.91, "rms_fermi_velocity_1e5_m_per_s": 3.82, "resistivity_times_mean_free_path_1e-16_ohm_m2": 23.8, "lowest_plasma_frequency_eV": 2.77, "highest_plasma_frequency_eV": 3.16, "resistivity_times_mean_free_path_along_best_axis_1e-16_ohm_m2": 20.9, "resistivity_times_mean_free_path_along_worst_axis_1e-16_ohm_m2": 25.6}, "structure": {"cell": {"a": 4.535, "c": 3.65}, "sites": [["Sc", "2e", 0, 0.5, 0.5], ["Fe", "1a", 0, 0, 0], ["Cu", "1c", 0.5, 0.5, 0], ["C", "1b", 0, 0, 0.5]], "relaxed_in": "r²SCAN", "starting_structure": "a calculated one from the Alexandria database"}, "ground_state": {"method": "r²SCAN", "program": "dft", "energy_above_hull_meV_per_atom": 78, "magnetic_order": "antiferromagnetic"}, "notes_on_the_results": {"notes": ["The plasma frequency is 2.77 eV in the ab plane and 3.16 along c, with a root mean square of 2.91. On their own k-mesh, these sums have 0.33 states per eV and atom at the Fermi level.", "The resistivity times λ is 25.6 × 10⁻¹⁶ Ω m² in the ab plane and 20.9 along c, with a harmonic mean of 23.8."]}, "run_times": {"this_property": ["r²SCAN single point with band energies, 8 runs (10 atoms, 576 k-points, spin-polarised): from 15 s (bands at 63 k-points) to 32 s (bands at 320 k-points) on 16 vCPUs (AMD EPYC), summing to 3.3 min.", "BoltzTraP2, band interpolation and Boltzmann transport, 4 runs (10 atoms, 12 bands): from 5 s (63 irreducible k-points) to 14 s (847 irreducible k-points) on 4 vCPUs (AMD EPYC), summing to 33 s.", "Together these used 54 vCPU-minutes."]}}